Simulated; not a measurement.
{"formula": "TiMn2GaC2", "space_group": "P6_3/mmc", "property": "altermagnetism and spin splitting", "method": {"name": "r²SCAN", "program": "dft", "known_error": "Its classing of a given order agreed with a second analysis for all 137 antiferromagnets in our tests, and r²SCAN overstated the largest splitting by 40% in the one metal that we set against photoemission (Yang et al., arXiv:2405.12575)."}, "notes": ["The remaining notes are on the crystal's structure and ground state.", "r²SCAN can give a metal moments that are too large, or that the real one lacks, and can choose the wrong order."], "values": {"is_altermagnet": true, "largest_spin_moment_within_a_sphere_μB": 2.25, "wave_type": "g", "mean_splitting_in_the_top_1_eV_of_filled_states_eV": 0.016, "mean_splitting_in_the_bottom_1_eV_of_empty_states_eV": 0.014, "largest_splitting_in_those_filled_states_eV": 0.179, "largest_spin_polarisation_of_a_current_percent": 0, "is_clearly_below_other_sorts_of_order": null, "best_other_order_less_best_altermagnet_meV_per_magnetic_atom": 34}, "structure": {"cell": {"a": 2.962, "c": 17.343}, "sites": [["Ti", "2a", 0, 0, 0], ["Mn", "4f", "1/3", "2/3", 0.1317], ["Ga", "2b", 0, 0, 0.25], ["C", "4f", "1/3", "2/3", 0.5761]], "relaxed_in": "r²SCAN", "starting_structure": "a calculated one, made by putting other elements into a structure from the Materials Project or the Crystallography Open Database and relaxing it with the learned potential PET-OMat"}, "ground_state": {"method": "r²SCAN", "program": "dft", "energy_above_hull_meV_per_atom": 0, "magnetic_order": "antiferromagnetic"}, "notes_on_the_results": {"notes": ["In the calculated order, spins are parallel out to 2.96 Å, and opposed in all of the Mn–Mn pairs at 4.10 Å and in none at 4.88 Å. The real crystal's pattern can be another.", "It is an altermagnet, of g-wave type. No translation or inversion takes one spin's atoms to the other's, but a sixfold screw rotation does. So the two spins' bands are split, with a sign that changes across four surfaces through Γ. Of the orders that were searched, the best that isn't an altermagnet lies 34 meV per Mn higher. An order that alternates from cell to cell is no altermagnet. For each of the 3 distinct ways to double the cell, the one that is most like this order was also run, with no atom moved from this order's own relaxed structure. The lowest of those, which alternates across the (001) planes, lies 47 meV per Mn higher. The energy that is given for the best other order counts the lowest of the doubled cells too.", "The splittings leave out spin–orbit coupling, and are between each band and the same band of the other spin at its k-point. A mean splitting is over a mesh of 1,009 k-points that is skewed to keep off the planes where symmetry allows no splitting. The largest splitting found in the top 1 eV of the filled states is 0.18 eV, between −0.41 and −0.23 eV from the Fermi level, at a point near k = (0.27, 0.05, 0.25). Bands are paired in order of energy, which understates a splitting where they cross. By its symmetry, a current is unpolarised in every direction. Here k is in the reciprocal axes of the conventional cell."]}, "run_times": {"this_property": ["r²SCAN single point with band energies (12 atoms, 867 k-points, bands at 504 k-points, spin-polarised): 31 s on 16 vCPUs (AMD EPYC).", "r²SCAN single point, 4 runs (spin-polarised): from 11 s (12 atoms, 784 k-points) to 64 s (24 atoms, 392 k-points) on 16 vCPUs (AMD EPYC), summing to 2.5 min.", "Together these used 49 vCPU-minutes."]}}